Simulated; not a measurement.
{"formula": "NiThF6", "space_group": "Fm-3m", "property": "magnetic ground state among collinear orders", "method": {"name": "r²SCAN+U (U = 2.4 eV on Ni)", "program": "dft", "known_error": "On oxides and halides with a U in our tests, it told rightly whether a magnet has a net moment or is an antiferromagnet in 158 of 184, missed measured ordered moments by 0.3 μB on average, and gave an order to 10 of 11 that really have none. Its competing phases and elements may have used any of our builds. Put on one zero, their energies agreed within 0.13 meV per atom in nine of ten, but about one magnetic run in fifty ended in another state."}, "notes": ["The moments are spins alone, and a site's is that within a sphere whose radius is about 0.4 of its atom's shortest bond.", "The values with spin–orbit coupling rest on a further run, with no atom moved and the spins started along c. All the others leave it out.", "In our tests on five chlorides and bromides, the gap in r²SCAN with a U was up to 1.5 eV too narrow. We have tested no fluoride, whose gap may be several eV too narrow."], "caution": "Some of these results are doubtful; see the notes after them.", "values": {"magnetic_order": "antiferromagnetic", "kind_of_order_is_decided_in_this_method": true, "net_moment_μB_per_formula_unit": 0.0, "site_moments_μB": {"Ni": [1.76, -1.76]}, "with_spin_orbit": {"sizes_of_spin_moments_μB": {"Ni": 1.76}}, "without_it_on_the_same_k_points": {"sizes_of_spin_moments_μB": {"Ni": 1.77}}, "list_of_orders": [{"order": "the ground state's order (spins opposed in half of the Ni–Ni pairs at 5.99 Å)", "energy_meV_per_magnetic_atom": -0.6}, {"order": "spins opposed in 2/3 of the Ni–Ni pairs at 5.99 Å", "energy_meV_per_magnetic_atom": -0.1}, {"order": "parallel spins", "energy_meV_per_magnetic_atom": 0}, {"order": "no moments", "energy_meV_per_magnetic_atom": 3160}]}, "structure": {"cell": {"a": 8.466}, "sites": [["Ni", "4a", 0, 0, 0], ["Th", "4b", 0.5, 0.5, 0.5], ["F", "24e", 0.2362, 0, 0]], "relaxed_in": "r²SCAN+U (U = 2.4 eV on Ni)", "starting_structure": "a calculated one from the Alexandria database"}, "ground_state": {"method": "r²SCAN+U", "program": "dft", "energy_above_hull_meV_per_atom": 101}, "notes_on_the_results": {"notes": ["By their coarse meshes of k-points, the list's energies can be several meV off.", "The lowest orders that were compared lie within 1 meV per magnetic atom of each other, so in this method the crystal would order only below about 10 K, if at all, unless other pairs of spins couple more strongly.", "Spins are opposed in half of the Ni–Ni pairs at 5.99 Å and in all at 8.47 Å. The spins form alternating (111) layers, 4.9 Å apart.", "This is the lowest state found from four collinear starts. The list's distances and energies, per Ni, are from rougher runs with fewer k-points, on the structure relaxed from parallel spins. With the full k-points, and relaxed only where that promised a gain, this state lies 0.6 meV per Ni below parallel spins. Relaxing this order promised next to no gain, so its structure is the one to which the parallel start relaxed. In the list, the state at +3160 is a metal."]}}